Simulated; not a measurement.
{"formula": "CsCdP3O9", "space_group": "Pnma", "property": "electric field gradients and quadrupole couplings", "method": {"name": "r²SCAN", "program": "dft", "known_error": "In our tests on 74 crystals, 83 quadrupole couplings of various elements lay typically 10% from the measured ones, and within 25% four times in five, though small ones can be far off."}, "notes": ["The gradients are for atoms at rest. Vzz is the tensor's principal value of largest size. A coupling is the size of eQVzz/h, for the isotope's tabulated quadrupole moment Q (Stone, IAEA, INDC(NDS)-0833, 2021). A site's number counts its element's sites in the structure's order.", "The remaining notes are on the crystal's structure and ground state.", "The gap in r²SCAN is typically 20 to 30% too narrow, by our tests."], "caution": "Some of these results are doubtful; see the notes after them.", "structure": {"cell": {"a": 9.622, "b": 7.533, "c": 12.69}, "sites": [["Cs", "4c", 0.1141, 0.25, 0.0838], ["Cd", "4c", 0.4857, 0.25, 0.7212], ["P", "4c", 0.2042, 0.25, 0.5412], ["P", "8d", 0.2479, 0.0517, 0.3506], ["O", "4c", 0.0966, 0.25, 0.6237], ["O", "4c", 0.293, 0.25, 0.3159], ["O", "4c", 0.3553, 0.25, 0.5681], ["O", "8d", 0.121, 0.049, 0.8679], ["O", "8d", 0.1431, 0.5143, 0.2744], ["O", "8d", 0.1735, 0.0852, 0.4624]], "relaxed_in": "r²SCAN", "starting_structure": "a measured one from the Crystallography Open Database"}, "values": {"sites": {"Cs": {"Vzz_1e21_V_per_m2": -6.91, "asymmetry": 0.97, "isotope": "133Cs", "quadrupole_coupling_size_MHz": 0.573, "highest_NQR_line_MHz": 0.11}, "Cd": {"Vzz_1e21_V_per_m2": 1.14, "asymmetry": 0.12}, "P1": {"Vzz_1e21_V_per_m2": -7.62, "asymmetry": 0.7}, "P2": {"Vzz_1e21_V_per_m2": -7.38, "asymmetry": 0.86}, "O1": {"Vzz_1e21_V_per_m2": 9.56, "asymmetry": 0.14, "Vzz_axis": "towards a neighbouring P", "isotope": "17O", "quadrupole_coupling_size_MHz": 5.92, "highest_NQR_line_MHz": 1.77}, "O2": {"Vzz_1e21_V_per_m2": 13.3, "asymmetry": 0.44, "Vzz_axis": "along b", "isotope": "17O", "quadrupole_coupling_size_MHz": 8.26, "highest_NQR_line_MHz": 2.39}, "O3": {"Vzz_1e21_V_per_m2": 8.48, "asymmetry": 0.14, "Vzz_axis": "towards a neighbouring P", "isotope": "17O", "quadrupole_coupling_size_MHz": 5.25, "highest_NQR_line_MHz": 1.57}, "O4": {"Vzz_1e21_V_per_m2": 8.61, "asymmetry": 0.12, "Vzz_axis": "towards a neighbouring P", "isotope": "17O", "quadrupole_coupling_size_MHz": 5.33, "highest_NQR_line_MHz": 1.6}, "O5": {"Vzz_1e21_V_per_m2": 8.9, "asymmetry": 0.24, "Vzz_axis": "towards a neighbouring P", "isotope": "17O", "quadrupole_coupling_size_MHz": 5.51, "highest_NQR_line_MHz": 1.63}, "O6": {"Vzz_1e21_V_per_m2": 12.8, "asymmetry": 0.58, "Vzz_axis": "at 27° to its shortest bond (to P)", "isotope": "17O", "quadrupole_coupling_size_MHz": 7.95, "highest_NQR_line_MHz": 2.26}}}, "ground_state": {"method": "r²SCAN", "program": "dft", "energy_above_hull_meV_per_atom": 0, "magnetic_order": "none"}, "notes_on_the_results": {"notes": ["By Löwdin's projections, O1's p orbital along the axis of Vzz holds 1.59 electrons, and the two across it 1.79 each on average; O2's p orbital along the axis of Vzz holds 1.48 electrons, and the two across it 1.80 each on average; O6's p orbital along the axis of Vzz holds 1.48 electrons, and the two across it 1.80 each on average. These counts move charge from anions to cations, so they compare only between sites with like neighbours, and to about 0.03 electron. In our tests such counts followed large changes of a gradient, but not always those of about 10%.", "Where the asymmetry is near 1, Vzz's sign and axis say little."]}, "run_times": {"this_property": ["r²SCAN single point with electric field gradients (56 atoms, 54 k-points): 31 s on 16 vCPUs (AMD EPYC).", "r²SCAN single point (56 atoms, 54 k-points): 49 s on 16 vCPUs (AMD EPYC).", "Together these used 21 vCPU-minutes."]}}